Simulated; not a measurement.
{"formula": "HfTaMnFe", "space_group": "F-43m", "property": "plasma frequency and Fermi velocity", "method": {"name": "r²SCAN", "program": "The DFT code and BoltzTraP2 26.3.1", "known_error": "In our tests on 28 metals, its plasma frequencies missed the measured ones by 13% in the median and were mostly too high, most of all in the magnets Fe and FeSn, at 1.7 and 2.6 times the measured."}, "notes": ["BoltzTraP2 interpolated the bands from 1903 irreducible k-points. The sums over the Fermi surface are at 300 K, without spin–orbit coupling. The plasma frequency is Drude's, unscreened. All electrons are taken to have one mean free path λ, which isn't calculated. Correlations that make electrons heavier are left out.", "The remaining notes are on the crystal's structure and ground state.", "r²SCAN puts the magnetic metals Cr, Fe and Co too low in energy beside many of their compounds, so one that has been made can seem unstable, most of all where that element is among its competing phases."], "values": {"plasma_frequency_eV": 3.03, "rms_fermi_velocity_1e5_m_per_s": 4.92, "resistivity_times_mean_free_path_1e-16_ohm_m2": 28.3}, "structure": {"cell": {"a": 6.162}, "sites": [["Hf", "4a", 0, 0, 0], ["Ta", "4b", 0.5, 0.5, 0.5], ["Mn", "4c", 0.25, 0.25, 0.25], ["Fe", "4d", 0.75, 0.75, 0.75]], "relaxed_in": "r²SCAN", "starting_structure": "a calculated one from the Alexandria database"}, "ground_state": {"method": "r²SCAN", "program": "dft", "energy_above_hull_meV_per_atom": 95, "magnetic_order": "none"}, "notes_on_the_results": {"notes": ["On their own k-mesh, these sums have 0.21 states per eV and atom at the Fermi level.", "The remaining notes are on the crystal's structure and ground state.", "Spin–orbit coupling takes the ground state's density of states at the Fermi level from 0.21 to 0.13 per eV per atom."]}, "run_times": {"this_property": ["r²SCAN single point with band energies, 8 runs (4 atoms, 9×9×9 k-mesh): from 13 s (bands at 320 k-points) to 35 s (bands at 752 k-points) on 4 vCPUs, summing to 3.5 min.", "r²SCAN single point with band energies (4 atoms, 9×9×9 k-mesh, bands at 1,903 k-points): 11 s on 16 vCPUs (AMD EPYC).", "BoltzTraP2, band interpolation and Boltzmann transport, 5 runs (4 atoms, 4 bands): from 7 s (56 irreducible k-points) to 46 s (1,903 irreducible k-points) on 4 vCPUs (Intel Xeon), summing to 81 s.", "Together these used 22 vCPU-minutes."]}}